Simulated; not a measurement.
{"formula": "RbCr2Cl6", "space_group": "P-31m", "property": "band gap", "method": {"name": "HSE06, without phonons or spin–orbit coupling", "program": "dft", "known_error": "In our tests on 44 magnetic insulators of 3d metals, HSE06 missed the measured gap, mostly an edge of absorption, by 0.7 eV on average, and was usually too wide."}, "notes": ["The least direct gap is taken within one spin.", "HSE06's band edges were sought on its k-mesh, at points where the ground state's bands lie at or near their edges, and where its own levels pointed to a narrower gap. So a place that symmetry doesn't fix is usually taken from those bands, and is only rough.", "HSE06 can hold up moments and open a false gap in a compound that is really a metal, as many with one d electron or a mixed valence are.", "Coordinates of k are in the reciprocal axes of the conventional cell.", "The remaining notes are on the crystal's structure and ground state.", "r²SCAN+U+rVV10 can choose the wrong magnetic order, or give one to a crystal that really has none."], "caution": "The crystal's structure or ground state is in some doubt; see the notes after the results.", "structure": {"cell": {"a": 6.308, "c": 7.226}, "sites": [["Rb", "1a", 0, 0, 0], ["Cr", "2d", "1/3", "2/3", 0.5], ["Cl", "6k", 0.3689, 0, 0.3104]], "relaxed_in": "r²SCAN+U+rVV10 (U = 1 eV on Cr)", "starting_structure": "a calculated one from the Alexandria database"}, "values": {"band_gap_eV": 0.56, "gap_type": "indirect, but nearly direct", "valence_top_at": "L", "conduction_bottom_at": "near k = (0.2, 0.2, 0.48)", "least_direct_gap_eV": 0.58, "least_direct_gap_at": "L", "sizes_of_the_largest_moments_within_atomic_spheres_μB": {"Cr": 3.16}}, "ground_state": {"method": "r²SCAN+U+rVV10", "program": "dft", "energy_above_hull_meV_per_atom": 52, "band_gap_eV": 0.18, "magnetic_order": "ferromagnetic", "kind_of_order_is_decided_in_this_method": false}, "notes_on_the_results": {"notes": ["Both edges belong to the majority spin.", "The remaining notes are on the crystal's structure and ground state.", "The magnetic order is undecided, since the lowest states are too close to rank with confidence.", "In its magnetic order, a distortion strains the crystal by up to 1.5% and shifts atoms by up to 0.08 Å, which is averaged out in the structure that is given."]}, "run_times": {"this_property": ["HSE06 single point with band energies, 3 runs (9 atoms, 36 k-points, spin-polarised): from 23 s (bands at 4 k-points) to 50 s (bands at 7 k-points) on 16 vCPUs, summing to 97 s.", "PBEsol+U single point, 2 runs (9 atoms, 12 k-points, spin-polarised): 7 to 8 s each on 4 vCPUs (Intel Xeon).", "PBEsol+U search for the lowest filling of the orbitals (9 atoms, 12 k-points, spin-polarised, light settings): 29 s on 4 vCPUs (Intel Xeon).", "Together these used 29 vCPU-minutes."]}}